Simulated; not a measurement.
{"formula": "SrSc4Te6", "space_group": "Cmcm", "property": "electric field gradients and quadrupole couplings", "method": {"name": "r²SCAN+rVV10", "program": "dft", "known_error": "In our tests on 74 crystals, 83 quadrupole couplings of various elements lay typically 10% from the measured ones, and within 25% four times in five, though small ones can be far off."}, "notes": ["Spin–orbit coupling is left out, which can move the gradients at and beside Te. In our tests it moved some heavy elements' by next to nothing, and Bi's in Bi₂Se₃ by over half."], "caution": "Some of these results are doubtful; see the notes after them.", "structure": {"cell": {"a": 4.208, "b": 13.749, "c": 21.651}, "sites": [["Sr", "4c", 0, 0.1577, 0.25], ["Sc", "8f", 0, 0.0924, 0.6255], ["Sc", "8f", 0, 0.3595, 0.5371], ["Te", "4a", 0, 0, 0], ["Te", "4c", 0, 0.8373, 0.25], ["Te", "8f", 0, 0.2692, 0.0864], ["Te", "8f", 0, 0.4555, 0.6562]], "relaxed_in": "r²SCAN+rVV10", "starting_structure": "a calculated one from the Alexandria database"}, "values": {"sites": null}, "ground_state": {"method": "r²SCAN+rVV10", "program": "dft", "energy_above_hull_meV_per_atom": 59, "magnetic_order": "none"}, "notes_on_the_results": {"notes": ["The gradients are for atoms at rest. Vzz is the tensor's principal value of largest size, in 10²¹ V/m², and η its asymmetry. C_Q is the size of eQVzz/h, for ⁴⁵Sc, which has spin 7/2 and Q = −220 mb (Stone, IAEA, INDC(NDS)-0833, 2021). A site's number counts its element's sites in the structure's order. None is given as a value, since a gradient at Sc didn't settle.", "The gradient at Sc1 didn't settle, since its Vzz of about +0.23 changes by 0.07 on a coarser mesh of k-points.", "At Sc2, Vzz = −2.29 towards a neighbouring Te and η = 0.09, so ⁴⁵Sc has C_Q = 12.2 MHz and its highest NQR line at 2.61 MHz. A coarser mesh of k-points changes it by 7%.", "Vzz at other sites: Sr +5.03, Te1 −3.16, Te2 −9.84 (with η = 0.90, so of unsure sign), Te3 −2.97 (with η = 0.99, so of unsure sign), Te4 +2.49.", "At another element's site that isn't called unsure, a coarser mesh of k-points may change the gradient by up to a quarter, or by 0.04 × 10²¹ V/m² where it is small."]}, "run_times": {"this_property": ["r²SCAN+rVV10 single point with electric field gradients, 2 runs (22 atoms): 40 s (160 k-points) and 82 s (300 k-points) on 16 vCPUs (Intel Xeon)."]}}